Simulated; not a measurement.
{"formula": "CaMg3Ag2", "space_group": "P6_3/mmc", "property": "plasma frequency and Fermi velocity", "method": {"name": "r²SCAN", "program": "The DFT code and BoltzTraP2 26.3.1", "known_error": "In our tests on 28 metals, its plasma frequencies missed the measured ones by 13% in the median and were mostly too high, most of all in the magnets Fe and FeSn, at 1.7 and 2.6 times the measured."}, "notes": ["BoltzTraP2 interpolated the bands from 1120 irreducible k-points. The sums over the Fermi surface are at 300 K, without spin–orbit coupling. The plasma frequency is Drude's, unscreened. All electrons are taken to have one mean free path λ, which isn't calculated. Correlations that make electrons heavier are left out."], "structure": {"cell": {"a": 4.804, "c": 13.385}, "sites": [["Ca", "2b", 0, 0, 0.25], ["Mg", "2a", 0, 0, 0], ["Mg", "4f", "1/3", "2/3", 0.0883], ["Ag", "4f", "1/3", "2/3", 0.6239]], "relaxed_in": "r²SCAN", "starting_structure": "a calculated one from the Alexandria database"}, "values": {"plasma_frequency_eV": 5.84, "rms_fermi_velocity_1e5_m_per_s": 8.69, "resistivity_times_mean_free_path_1e-16_ohm_m2": 13.0, "lowest_plasma_frequency_eV": 5.47, "highest_plasma_frequency_eV": 6.02, "resistivity_times_mean_free_path_along_best_axis_1e-16_ohm_m2": 12.2, "resistivity_times_mean_free_path_along_worst_axis_1e-16_ohm_m2": 15.1}, "ground_state": {"method": "r²SCAN", "program": "dft", "energy_above_hull_meV_per_atom": 34, "magnetic_order": "none"}, "notes_on_the_results": {"notes": ["The plasma frequency is 6.02 eV in the ab plane and 5.47 along c, with a root mean square of 5.84. On their own k-mesh, these sums have 0.39 states per eV and atom at the Fermi level.", "The resistivity times λ is 12.2 × 10⁻¹⁶ Ω m² in the ab plane and 15.1 along c, with a harmonic mean of 13.0."]}, "run_times": {"this_property": ["r²SCAN single point with band energies (12 atoms, 192 k-points, bands at 42 k-points): 14 s on 4 vCPUs (AMD EPYC).", "r²SCAN single point with band energies, 8 runs (12 atoms, 192 k-points): from 7 s (bands at 72 k-points) to 21 s (bands at 1,120 k-points) on 16 vCPUs, summing to 1.9 min.", "BoltzTraP2, band interpolation and Boltzmann transport, 5 runs (12 atoms, 9 bands): from 11 s (42 irreducible k-points) to 28 s (1,120 irreducible k-points) on 4 vCPUs (Intel Xeon), summing to 76 s.", "Together these used 36 vCPU-minutes."]}}